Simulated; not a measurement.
{"formula": "SrS3", "space_group": "P-42_1m", "property": "spin–orbit splittings at the band edges", "method": {"name": "r²SCAN with spin–orbit coupling", "program": "dft", "known_error": "In our tests on 11 semiconductors with no atom heavier than tellurium, r²SCAN's split-off energies were typically 5% under the measured ones (in Carrier and Wei, arXiv:cond-mat/0403409), while its gaps are usually too narrow, and its spin splittings have had only one test against measurement (Sakano et al., arXiv:1205.3005)."}, "notes": ["The bands, and so the gap, were made self-consistent with spin–orbit coupling, with no atom moved.", "The remaining notes are on the crystal's structure and ground state.", "The gap in r²SCAN is typically 20 to 30% too narrow, by our tests."], "caution": "The crystal's structure or ground state is in some doubt; see the notes after the results.", "structure": {"cell": {"a": 6.752, "c": 3.96}, "sites": [["Sr", "2a", 0, 0, 0], ["S", "2c", 0, 0.5, 0.1937], ["S", "4e", 0.1847, 0.6847, 0.4736]], "relaxed_in": "r²SCAN", "starting_structure": "a calculated one from the Materials Cloud three-dimensional crystals database, as copied in the data set Massive Atomic Diversity"}, "values": {"r²SCAN_gap_without_the_coupling_eV": 1.87, "r²SCAN_gap_with_the_coupling_eV": 1.86, "valence_top_at": "Γ", "conduction_bottom_at": "Γ", "valence_spin_splitting_meV": 0, "valence_spin_splitting_coefficient_α_eV_Å": "under 0.05", "conduction_spin_splitting_meV": 0, "conduction_spin_splitting_coefficient_α_eV_Å": "under 0.05"}, "ground_state": {"method": "r²SCAN", "program": "dft", "energy_above_hull_meV_per_atom": 40, "magnetic_order": "none"}, "notes_on_the_results": {"notes": ["Without the coupling, neither edge is a threefold level that lies clear of the other bands, so no split-off energy is given.", "Spins at the valence edge: the band's two branches lie within 1 meV of each other. Near Γ they have no splitting that is linear in k, or one with a coefficient under 0.05 eV Å.", "Spins at the conduction edge: the band's two branches lie within 1 meV of each other. Near Γ they have no splitting that is linear in k, or one with a coefficient under 0.05 eV Å.", "The remaining notes are on the crystal's structure and ground state.", "Another structure of this formula, one from the Materials Project in space group Aea2, lies 7 meV per atom below the crystal."]}, "run_times": {"this_property": ["r²SCAN+SOC single point with band energies (8 atoms, 48 k-points, with a search for the band edges): 29 s on 16 vCPUs (AMD EPYC)."]}}